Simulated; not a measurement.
{"formula": "SnSeS", "space_group": "P3m1", "property": "one free layer's structure and bands, and the energy to peel it off the crystal", "method": {"name": "r²SCAN+rVV10, with HSE06 for the gap that is marked so", "program": "dft", "known_error": "In our tests its exfoliation energies lay within the wide scatter of measurements for three crystals and 35% under the one measurement for a fourth, the gaps of 11 monolayers were on average a fifth narrower than tunnelling spectra give on a substrate (which itself narrows them), and the ionisation energies of three dichalcogenides were within 0.15 eV of the usual values on a substrate, so that with the narrow gaps their affinities came out 0.4 to 0.6 eV too large, while wide-gap BN's ionisation energy was 1.5 eV too small. Those tests were all without HSE06."}, "notes": ["A layer's two faces differ, and the crystal's layers all point one way, so the free layer's energy includes that of the field across it, which the crystal lacks.", "The layer is polar, so its ionisation energies and affinities are for its lower face and then its upper one, by the heights in its structure.", "The layer's other figures leave out spin–orbit coupling.", "The shortest contact between the crystal's layers is Se–S.", "The layer was relaxed with about 14 Å of vacuum between its images, keeping its symmetry, and wasn't tested for distortions or unstable vibrations. Its cell is converged to about 0.3% by its stress, with any steps made between relaxations in fixed cells.", "The space group and the ground state are the bulk crystal's, as are the sizes of the errors in the later notes, though their warnings about the method hold for the layer too.", "The remaining notes are on the crystal's structure and ground state.", "The gap in r²SCAN+rVV10 is typically 20 to 30% too narrow, by our tests.", "With spin–orbit coupling a gap in r²SCAN+rVV10 is usually too narrow, so it needn't be nearer the real one than the gap without."], "caution": "Some of these results are doubtful; see the notes after them.", "values": {"exfoliation_energy_meV_per_Å2": 16.8, "exfoliation_energy_meV_per_atom": 68, "layer_band_gap_eV": 1.31, "layer_gap_is_direct": false, "layer_least_direct_gap_eV": 1.74, "layer_valence_top_at": "Γ", "layer_conduction_bottom_at": "M", "layer_band_gap_hse06_eV": 1.73, "layer_band_gap_with_spin_orbit_eV": 1.18, "layer_ionisation_energy_eV": [6.68, 6.37], "layer_electron_affinity_eV": [5.37, 5.07], "layer_step_in_vacuum_level_eV": 0.3, "layer_magnetic_order": "none", "layer_thickness_between_outermost_nuclei_Å": 3.04, "layer_strain_when_freed_percent": -0.2, "layer_spacing_in_the_crystal_Å": 6.1, "shortest_contact_between_layers_Å": 3.74}, "structure": {"free_layer": {"layer_group_in_its_standard_setting": "p3m1", "cell": {"a": 3.737, "b": 3.737, "gamma": 120.0}, "columns": ["element", "x", "y", "height_Å"], "atoms": [["Sn", 0.0, 0.0, -0.076], ["Se", 0.6667, 0.3333, 1.52], ["S", 0.3333, 0.6667, -1.52]], "relaxed_in": "r²SCAN+rVV10"}, "bulk_crystal": {"cell": {"a": 3.744, "c": 6.097}, "sites": [["Sn", "1a", 0, 0, 0], ["Se", "1b", "1/3", "2/3", 0.2611], ["S", "1c", "2/3", "1/3", 0.7624]], "relaxed_in": "r²SCAN+rVV10", "starting_structure": "a calculated one from the Materials Project"}}, "ground_state": {"method": "r²SCAN+rVV10", "program": "dft", "energy_above_hull_meV_per_atom": 14, "magnetic_order": "none"}, "notes_on_the_results": {"notes": ["Where the edges lie is less sure than the gap, since other valleys may come close.", "In HSE06, by the DFT code, at the same positions and without spin–orbit coupling or a dipole correction, the layer's gap is 1.73 eV, indirect by 0.47 eV. The crystal's gap in HSE06 is 1.62 eV.", "In the DFT code's r²SCAN+rVV10, with no dipole correction, the layer's gap is 1.18 eV with spin–orbit coupling and 1.31 eV without.", "The remaining notes are on the crystal's structure and ground state.", "Another structure of this formula, one from OQMD in space group Pmn2_1, lies 9 meV per atom below the crystal."]}, "run_times": {"this_property": ["r²SCAN+rVV10 single point, 8 runs (3 atoms): from 6 s (180 k-points) to 11 s (36 k-points, cell with vacuum) on 4 vCPUs (AMD EPYC), summing to 66 s.", "r²SCAN+rVV10 relaxation in a fixed cell, 3 runs (3 atoms, 36 k-points, cell with vacuum): from 10 s (6 steps) to 14 s (4 steps) on 4 vCPUs (AMD EPYC), summing to 34 s.", "r²SCAN+rVV10 single point with band energies, 4 runs (3 atoms, 36 k-points, cell with vacuum): from 10 s to 14 s (both of those: bands at 38 k-points) on 4 vCPUs (AMD EPYC), summing to 46 s.", "HSE06 single point with band energies, 2 runs (3 atoms): 15 s (98 k-points, bands at 1 k-point, cell with vacuum) and 16 s (243 k-points, bands at 5 k-points) on 16 vCPUs (AMD EPYC).", "r²SCAN+rVV10+SOC single point with band energies (3 atoms, 36 k-points, bands at 10 k-points, cell with vacuum): 13 s on 4 vCPUs (AMD EPYC).", "r²SCAN+rVV10+SOC single point with band energies (3 atoms, 36 k-points, with a search for the band edges over many further k-points, cell with vacuum): 7 s on 16 vCPUs (AMD EPYC).", "Together these used 21 vCPU-minutes."]}}